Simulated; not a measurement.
{"formula": "RbInI2", "space_group": "R-3m", "property": "relaxed structure and formation energy", "method": {"name": "r²SCAN+rVV10", "program": "our DFT code"}, "notes": ["A learned potential took the relaxation's first steps, and DFT finished it. No distortion of lower symmetry was looked for, except any that an order of spins or orbitals brings, so the crystal may be unstable against one.", "The values with spin–orbit coupling rest on a further run, with no atom moved. All the others leave it out. In our tests on six compounds, our DFT code and VASP differed by 0.01 eV per atom on average in the coupling's effect on the formation energy.", "The hull is built from a list of measured and predicted phases of these elements, in the same method. Most of those were relaxed by a learned potential and then loosely by DFT, which in a few left the potential's cell as it was.", "The formation energy is relative to bcc Rb, fcc In and solid I₂.", "Our list of phases has no other structure of this formula, so none was compared.", "The gap of a halide in r²SCAN+rVV10 is typically 25 to 35% too narrow, by our tests."], "values": {"formation_energy_eV_per_atom": -1.07, "energy_above_hull_meV_per_atom": 46, "cohesive_energy_eV_per_atom": 2.67, "band_gap_eV": 2.79, "gap_is_direct": true, "least_direct_gap_eV": 2.79, "density_g_per_cm3": 4.18, "volume_Å3_per_atom": 45.05, "magnetic_order": "none", "formation_energy_with_spin_orbit_eV_per_atom": -1.054, "band_gap_with_spin_orbit_eV": 2.69, "least_direct_gap_with_spin_orbit_eV": 2.69, "dimensions_of_bonding": 3, "is_polar": false, "nearest_neighbours_Å": {"In–I": 3.5, "Rb–I": 3.62}, "neighbours": {"Rb": "6 I at 3.62 Å [RbI₆ octahedron]", "In": "6 I at 3.50 Å [InI₆ octahedron]", "I": "3 In at 3.50 Å and 3 Rb at 3.62 Å"}, "lowest_mixture_of_other_formulas": [{"formula": "InI", "space_group": "Cmcm", "share_of_atoms": 0.5, "formation_energy_eV_per_atom": -0.522, "structure_is_from": "the Materials Project"}, {"formula": "RbI", "space_group": "Fm-3m", "share_of_atoms": 0.5, "formation_energy_eV_per_atom": -1.71, "structure_is_from": "the Materials Project"}], "energy_above_that_mixture_meV_per_atom": 46}, "structure": {"cell": {"a": 5.028, "c": 24.685}, "sites": [["Rb", "3a", 0, 0, 0], ["In", "3b", 0, 0, 0.5], ["I", "6c", 0, 0, 0.2455]], "relaxed_in": "r²SCAN+rVV10", "before_relaxation": {"source": "a calculated one from the Alexandria database", "space_group": "R-3m", "cell": {"a": 5.152, "c": 25.054}, "sites": [["Rb", "3a", 0, 0, 0], ["In", "3b", 0, 0, 0.5], ["I", "6c", 0, 0, 0.2451]]}}, "notes_on_the_results": {"notes": ["Through its 6 I, In shares edges with 6 In. That count leaves out Rb.", "The relaxed crystal is itself among the listed phases, one from Alexandria.", "No moments survive from a start with parallel spins.", "The band gap is direct, at the zone-boundary point k = (0, 0, 1.5). Here k is in the reciprocal axes of the conventional cell."], "on_the_method": {"known_error": "On compounds with a large volume per atom in our tests, it missed measured formation enthalpies by 0.06 eV per atom and volumes by 1.7% on average. Its competing phases and elements may have used any of our builds. Put on one zero, their energies agreed within 0.13 meV per atom in nine of ten, but about one magnetic run in fifty ended in another state."}}, "run_times": {"relaxation_and_ground_state": ["The learned potential PET-MAD, first guess at the structure, which DFT may not use (4 atoms): 10 s on 4 vCPUs (AMD EPYC).", "Our DFT code, r²SCAN+rVV10 single point, 2 runs (4 atoms): 5 s (32 k-points) and 8 s (49 k-points, spin-polarised) on 4 vCPUs (Intel Xeon).", "Our DFT code, r²SCAN+rVV10 relaxation, 2 runs (4 atoms): 7 s (49 k-points, 5 steps) and 11 s (256 k-points, 3 steps) on 4 vCPUs (Intel Xeon).", "Our DFT code, r²SCAN+rVV10 single point with band energies, 2 runs (4 atoms, 64 k-points): 7 s (bands at 35 k-points) and 7 s (bands at 31 k-points) on 4 vCPUs (Intel Xeon).", "Our DFT code, r²SCAN+rVV10+SOC single point with band energies (4 atoms, 32 k-points, bands at 9 k-points): 9 s on 4 vCPUs (Intel Xeon).", "Together these used 4.3 vCPU-minutes."]}}